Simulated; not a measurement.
{"formula": "Ca0.625Sr0.375SiO3", "space_group": "P-1", "property": "random alloy", "of": {"alloy": "Ca1-xSrxSiO3", "x": 0.375}, "method": {"name": "r²SCAN on a special quasirandom cell of 120 atoms, at 0 K and without the entropy of mixing; the gap is HSE06's without spin–orbit coupling, self-consistent on one k-point, plus what a dense mesh adds in the end members, and with degenerate band edges averaged", "program": "The DFT code, and icet 4.0 for the arrangement", "known_error": "In our tests on 19 crystals other than halides to which it gave over 6 eV, HSE06 missed the measured gap, mostly an edge of absorption, by 0.65 eV on average, and was usually too narrow; in 15 alloys, mostly of tetrahedral semiconductors, its bowing was 0.2 eV off on average."}, "notes": ["The distances are means over each shared site's 6 or 8 nearest atoms.", "Sr is spread evenly over 3 kinds of site, though real atoms may prefer one.", "Coordinates of k are in the reciprocal axes of the conventional cell."], "caution": "Some of these results are doubtful; see the notes after them.", "structure": {"cell": {"a": 6.76, "b": 6.793, "c": 9.471, "alpha": 69.33, "beta": 83.51, "gamma": 75.72}, "sites": [[{"Ca": 0.625, "Sr": 0.375}, "2i", 0.079, 0.4138, 0.338], [{"Ca": 0.625, "Sr": 0.375}, "2i", 0.238, 0.2556, -0.0011], [{"Ca": 0.625, "Sr": 0.375}, "2i", 0.4163, 0.7675, 0.3483], ["Si", "2i", 0.039, 0.0224, 0.7018], ["Si", "2i", 0.2693, 0.7714, 0.9818], ["Si", "2i", 0.3857, 0.6642, 0.7056], ["O", "2i", 0.0436, 0.7317, 0.3992], ["O", "2i", 0.1305, 0.6, 0.059], ["O", "2i", 0.1343, 0.0003, 0.8627], ["O", "2i", 0.1425, 0.1051, 0.2618], ["O", "2i", 0.2351, 0.9013, 0.6173], ["O", "2i", 0.2673, 0.4738, 0.7401], ["O", "2i", 0.3857, 0.839, 0.0885], ["O", "2i", 0.4216, 0.3759, 0.4041], ["O", "2i", 0.4452, 0.6884, 0.8624]], "relaxed_in": "r²SCAN", "starting_structure": "one between the relaxed CaSiO3 and SrSiO3, both begun in the structure of CaSiO3, which is a measured one from the Crystallography Open Database"}, "values": {"band_gap_eV": 6.38, "band_gap_with_spin_orbit_eV": 6.38, "gap_type": null, "valence_top_at": "near k = (−0.13, 0.13, 0.28)", "conduction_bottom_at": "Γ", "least_direct_gap_eV": 6.39, "bowing_at_this_x_eV": 0.26, "end_members_gaps_in_this_structure_eV": {"CaSiO3": 6.59, "SrSiO3": 6.19}, "mixing_energy_meV_per_atom": 3.3, "interaction_parameter_eV_per_shared_site": 0.071, "formation_energy_eV_per_atom": -3.256, "density_g_per_cm3": 3.39, "volume_Å3_per_atom": 13.14, "volume_above_vegards_law_percent": 0.1, "mean_nearest_neighbour_distances_Å": {"Ca–O": 2.47, "Sr–O": 2.57}}, "ground_state": {"method": "r²SCAN", "program": "dft", "energy_above_hull_meV_per_atom": 18}, "notes_on_the_results": {"notes": ["The direct and indirect gaps are too close to tell which is the smaller.", "Among measured and predicted phases the hull is of another form of CaSiO3 (P-1) and SrSiO3 (C2/c), and lies 15 meV per atom below the end members in this structure, from which the mixing energy is taken.", "The structure is the supercell's average, in CaSiO3's symmetry, and the atoms lie up to 0.22 Å from its sites. A learned potential took the relaxation's first steps, and DFT finished it.", "The formation energy is relative to fcc Ca, fcc Sr (ferromagnetic in r²SCAN, unlike the real metal; the moments lower that metal by about 8 meV per Sr atom), diamond Si and O₂ molecules."]}, "run_times": {"this_property": ["The learned potential PET-MAD, first guess at the structure, which DFT may not use, 2 runs (30 atoms): 12 to 17 s each on 4 vCPUs.", "r²SCAN single point, 2 runs (30 atoms): 14 s (120 k-points) and 31 s (32 k-points, spin-polarised) on 16 vCPUs.", "r²SCAN relaxation (30 atoms, 32 k-points, 5 steps): 8 s on 16 vCPUs (AMD EPYC).", "r²SCAN single point with band energies, 2 runs (30 atoms, 32 k-points): 6 s (bands at 15 k-points) and 13 s (bands at 104 k-points) on 16 vCPUs (AMD EPYC).", "r²SCAN single point, 4 runs (30 atoms): from 13 s (24 k-points, spin-polarised) to 42 s (120 k-points) on 16 vCPUs (Intel Xeon), summing to 85 s.", "r²SCAN relaxation, 2 runs: 7 s (30 atoms, 24 k-points, 5 steps) and 1.8 min (120 atoms, 2×2×2 k-mesh, 6 steps) on 16 vCPUs.", "r²SCAN single point with band energies, 3 runs: from 7 s (30 atoms, 24 k-points, bands at 45 k-points) to 53 s (30 atoms, 24 k-points, bands at 104 k-points) on 16 vCPUs, summing to 85 s.", "r²SCAN single point with band energies, 2 runs (30 atoms, 4 k-points, bands at 4 k-points): 10 to 11 s each on 4 vCPUs (Intel Xeon).", "The learned potential PET-MAD, relaxations of the shaken end members, with the choice of their supercell (120 atoms): 80 s on 4 vCPUs (Intel Xeon).", "HSE06 single point with band energies, 4 runs (30 atoms, bands at 4 k-points): from 38 s (18 k-points) to 77 s (4 k-points) on 16 vCPUs (Intel Xeon), summing to 3.6 min.", "icet and the learned potential PET-MAD, search for a special quasirandom structure, and its relaxation to start DFT from (120 atoms): 2.1 min on 4 vCPUs (AMD EPYC).", "r²SCAN+SOC single point with band energies, 2 runs (30 atoms, 4 k-points, bands at 4 k-points): 14 to 21 s each on 16 vCPUs (Intel Xeon).", "HSE06 single point with unfolded bands (120 atoms, 1 k-point, bands at 4 k-points): 31 min on 16 vCPUs (Intel Xeon).", "Together these used 11 vCPU-hours.", "Its runs, timed or not, include those on its pure end members."]}}